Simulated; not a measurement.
{"formula": "NiAlIrO6", "space_group": "P-31c", "property": "Bader charges", "method": {"name": "r²SCAN+U (U = 2.4 eV on Ni), with Bader's analysis of the density", "program": "our DFT code", "known_error": "In our tests on over 100 crystals, our DFT code's and VASP's mean charges of an element differed by 0.01 e in the median, and by about 0.3 e at most, in perchlorates, where our DFT code's match a calculation with all the electrons."}, "notes": ["A Bader charge is not an oxidation state: in a salt it's usually smaller, and in an alloy it also counts how the atoms share the space.", "Our own script averages the atoms' charges, and gives any maximum of the density on a bond between two like atoms of a non-metal or metalloid to those atoms.", "Electrons between the atoms, as in an electride, count as an atom's unless the density has a maximum there.", "The values leave out spin–orbit coupling.", "The remaining notes are on the crystal's structure and ground state.", "The magnetic orders were compared without spin–orbit coupling, which is strong on Ir, and can change which is lowest.", "r²SCAN+U can choose the wrong magnetic order, or give one to a crystal that really has none."], "caution": "The crystal's structure or ground state is in some doubt; see the notes after the results.", "values": {"mean_charges_e": {"Ni": 1.46, "Al": 2.59, "Ir": 2.36, "O": -1.07}, "mean_basin_volumes_Å3": {"Ni": 8.6, "Al": 3.1, "Ir": 10.1, "O": 11.2}}, "structure": {"cell": {"a": 4.904, "c": 8.55}, "sites": [["Ni", "2b", 0, 0, 0], ["Al", "2c", "1/3", "2/3", 0.25], ["Ir", "2d", "2/3", "1/3", 0.25], ["O", "12i", 0.0032, 0.3526, 0.1307]], "relaxed_in": "r²SCAN+U (U = 2.4 eV on Ni)", "starting_structure": "a calculated one from the Alexandria database"}, "ground_state": {"method": "r²SCAN+U", "program": "our DFT code", "energy_above_hull_meV_per_atom": 114, "magnetic_order": "ferrimagnetic"}, "notes_on_the_results": {"notes": ["The remaining notes are on the crystal's structure and ground state.", "The crystal comes out as a metal with its U, which suits insulators: a U favours moments, and an order of charges or orbitals that would open a gap can be missed."]}, "run_times": {"this_property": ["Our DFT code, r²SCAN+U single point with Bader charges (18 atoms, 600 k-points, spin-polarised): 35 s on 16 vCPUs (AMD EPYC)."]}}